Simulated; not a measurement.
{"formula": "ZnRhF7", "space_group": "Imma", "property": "altermagnetism and spin splitting", "method": {"name": "r²SCAN", "program": "dft", "known_error": "Its classing of a given order agreed with a second analysis for all 137 antiferromagnets in our tests, so it is as sure as the calculated order and structure."}, "notes": ["These values belong to the calculated collinear order, which may well not be the real one, and another order would have others.", "In the calculated order, spins are opposed in all of the Rh–Rh pairs at 4.85 Å and in none at 5.59 Å. The real crystal's pattern can be another.", "The remaining notes are on the crystal's structure and ground state.", "r²SCAN can choose the wrong magnetic order, or give one to a crystal that really has none."], "caution": "Some of these results are doubtful; see the notes after them.", "values": {"is_altermagnet": false, "largest_spin_moment_within_a_sphere_μB": 0.96, "best_other_order_less_best_altermagnet_meV_per_magnetic_atom": -0.4}, "structure": {"cell": {"a": 7.184, "b": 11.175, "c": 6.525}, "sites": [["Zn", "4c", 0.25, 0.25, 0.25], ["Rh", "4a", 0, 0, 0], ["F", "4e", 0, 0.25, 0.3416], ["F", "8h", 0, -0.0271, 0.2739], ["F", "16j", 0.1882, 0.1185, 1.0336]], "relaxed_in": "r²SCAN", "starting_structure": "a calculated one from the Open Quantum Materials Database"}, "ground_state": {"method": "r²SCAN", "program": "dft", "energy_above_hull_meV_per_atom": 0, "magnetic_order": "antiferromagnetic", "kind_of_order_is_decided_in_this_method": false}, "notes_on_the_results": {"notes": ["It isn't an altermagnet, since a translation takes one spin's atoms to the other's, which makes the two spins' bands the same at every k-point. Of the orders that were searched, the best altermagnet lies within 1 meV per Rh of it, which is too close to rank. That compares the best order of each sort on the structure and k-points of the search's rougher runs, and so leaves out what each gains by relaxing.", "The remaining notes are on the crystal's structure and ground state.", "The crystal's relaxation moved far from the starting structure.", "The magnetic order is undecided, since the lowest states are too close to rank with confidence.", "The gap depends on the order: in r²SCAN and on the same k-points, another state, with a net moment of 2.0 μB per formula unit, has a gap that is 0.14 eV narrower.", "Without a U, the gap in r²SCAN of a compound with moments on an open d shell can be several times too narrow.", "The ground state leaves out spin–orbit coupling, which is strong on Rh, and can change or remove the moments, and with them the order and any gap."]}}